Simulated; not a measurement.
{"formula": "Ru2ZnGe", "space_group": "Fm-3m", "property": "optical response and colour of a metal", "method": {"name": "r²SCAN", "program": "dft", "known_error": "In our tests on 21 metals, its reflectance near 633 nm missed the measured one by 4 percentage points in the median, but by 19 to 28 in copper, TiN and AuAl₂, and in an earlier test by 38 in VN."}, "notes": ["The spectrum is that of independent particles, without local fields or spin–orbit coupling. The free electrons' damping isn't calculated, but taken as 0.1 eV. The transitions between bands are smeared by 0.1 eV, and their lifetimes, which would smooth peaks and dips, are left out.", "A reflectance is a flat surface's at normal incidence, and the colour is that of its mirror reflection in daylight. They and ε are means over polarisations. The film is free-standing and has that mean ε, and the sunlight is AM1.5G. The sphere is far smaller than the wavelength, and a value for a range is a mean over photon energy. The dip is the lowest clear local minimum from 390 to 750 nm, and its place is only rough.", "These are the figures of the magnetic order that is given, and can change much with that order. The plasma energy and colour can be far off if the moments are false.", "The lowest plasmon is taken as the first energy at which ε₁ rises through zero with an ε₂ under 2, or under 5 if that zero is sharp. The strongest peak of energy loss can lie far higher."], "caution": "The crystal's structure or ground state is in some doubt; see the notes after the results.", "structure": {"cell": {"a": 5.976}, "sites": [["Ru", "8c", 0.25, 0.25, 0.25], ["Zn", "4a", 0, 0, 0], ["Ge", "4b", 0.5, 0.5, 0.5]], "relaxed_in": "r²SCAN", "starting_structure": "a calculated one from the Alexandria database"}, "values": {"unscreened_plasma_energy_of_free_electrons_eV": 6.98, "lowest_plasmon_eV": 1.88, "interband_onset_eV": null, "width_of_clear_window_above_plasmon_eV": 0.0, "reflectance_percent": {"450 nm": 49, "550 nm": 38, "633 nm": 26, "650 nm": 28}, "permittivity_at_633_nm": {"ε1": 2.2, "ε2": 5.3}, "dip_in_reflectance": {"wavelength_nm": 630, "reflectance_percent": 26}, "interband_ε2": {"0.5 eV": 47, "0.75 eV": 21, "1 eV": 8.5, "1.25 eV": 3.7, "1.5 eV": 2.8, "2 eV": 5.3, "3 eV": 13, "5 eV": 6.9}, "colour_CIELAB": {"L*": 67, "a*": -6, "b*": -13, "C*": 14}, "sunlight_absorbed_by_an_opaque_piece_percent": 36, "daylight_through_a_10_nm_film_percent": 40, "absorption_of_a_small_sphere_in_water_um2_per_um3": {"400 to 700 nm": 18, "700 to 1350 nm": 8.7}, "mean_interband_ε2_from_800_to_2500_nm": 12}, "ground_state": {"method": "r²SCAN", "program": "dft", "energy_above_hull_meV_per_atom": 45, "magnetic_order": "ferromagnetic", "kind_of_order_is_decided_in_this_method": false}, "notes_on_the_results": {"notes": ["With the transitions between bands, the lowest plasmon lies at 1.88 eV, where the mean ε₁ rises through zero and ε₂, with the free electrons' part, is 4.7. With such a loss a zero counts only if its width is under a fifth of its energy, and this one's width is 0.32 eV.", "Up to 8 eV, the mean ε₂ of the transitions between bands has local peaks of 16 at 2.6 eV and 11 at 6.4 eV. It is already over 1 at 0.3 eV, the lowest energy that is looked at, so no onset is given. It is over 1 at the plasmon, so no clear window, in which it would stay under 1, opens there.", "Between 0.5 and 5 eV, a small sphere of it in water absorbs with its most prominent peak at 1.76 eV, where its cross-section for each volume is 45 μm² per μm³ and ε is −3.6 + 4.2i. By 5 eV that cross-section has risen further, to 66. The sphere's plasmon needs ε₁ near −3.5 and a small ε₂.", "The remaining notes are on the crystal's structure and ground state.", "The magnetic order is undecided, since the lowest states are too close to rank with confidence. DFT often gives a metal weak moments that the real one lacks, so this one's may not be real."]}, "run_times": {"this_property": ["r²SCAN single point with independent-particle optics (4 atoms, 16×16×16 k-mesh, 58 bands, k·p interpolation between the k-points, spin-polarised): 57 s on 4 vCPUs (AMD EPYC)."]}}